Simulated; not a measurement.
{"formula": "RbNa2PuI6", "space_group": "R3", "property": "electric field gradients and quadrupole couplings", "method": {"name": "r²SCAN+U (U = 1 eV on Pu)", "program": "dft", "known_error": "In our tests on 74 crystals, none a known magnet or with a U, 83 quadrupole couplings lay typically 10% from the measured ones, but small ones can be far off, and in four salts with nearly degenerate d orbitals Fe's Mössbauer splittings were mostly 1.6 to 3 times too large."}, "notes": ["The gradients are for atoms at rest. Vzz is the tensor's principal value of largest size. A coupling is the size of eQVzz/h, for the isotope's tabulated quadrupole moment Q (Stone, IAEA, INDC(NDS)-0833, 2021). A site's number counts its element's sites in the structure's order.", "Spin–orbit coupling is left out, which can move the gradients at and beside Pu and I. In our tests it moved some heavy elements' by next to nothing, and Bi's in Bi₂Se₃ by over half.", "The remaining notes are on the crystal's structure and ground state.", "With spin–orbit coupling a gap in r²SCAN+U is usually too narrow, so it needn't be nearer the real one than the gap without.", "r²SCAN+U can choose the wrong magnetic order, or give one to a crystal that really has none."], "caution": "Some of these results are doubtful; see the notes after them.", "values": {"sites": {"Rb": {"Vzz_1e21_V_per_m2": 1.18, "asymmetry": 0.13, "isotope": "87Rb", "quadrupole_coupling_size_MHz": 3.8, "highest_NQR_line_MHz": 1.91}, "Na1": {"Vzz_1e21_V_per_m2": 0.046, "asymmetry": 0.58, "isotope": "23Na", "quadrupole_coupling_size_MHz": 0.116, "highest_NQR_line_MHz": 0.061}, "Na2": {"Vzz_1e21_V_per_m2": -0.071, "asymmetry": 0.18, "isotope": "23Na", "quadrupole_coupling_size_MHz": 0.179, "highest_NQR_line_MHz": 0.09}, "Pu": {"Vzz_1e21_V_per_m2": null}, "I1": {"Vzz_1e21_V_per_m2": 14.9, "asymmetry": 0.73, "Vzz_axis": "towards a neighbouring Pu", "isotope": "127I", "quadrupole_coupling_size_MHz": 247, "highest_NQR_line_MHz": 68.4}, "I2": {"Vzz_1e21_V_per_m2": 11.8, "asymmetry": 0.85, "isotope": "127I", "quadrupole_coupling_size_MHz": 196, "highest_NQR_line_MHz": 53.2}}}, "structure": {"cell": {"a": 8.208, "c": 22.624}, "sites": [["Rb", "3a", 0, 0, 0], ["Na", "3a", 0, 0, 0.1924], ["Na", "3a", 0, 0, 0.707], ["Pu", "3a", 0, 0, 0.5189], ["I", "9b", 0.0101, 0.3397, 0.1126], ["I", "9b", 0.0746, 0.7275, 0.2733]], "relaxed_in": "r²SCAN+U (U = 1 eV on Pu)", "starting_structure": "a calculated one from the Alexandria database"}, "ground_state": {"method": "r²SCAN+U", "program": "dft", "energy_above_hull_meV_per_atom": 26, "magnetic_order": "ferromagnetic", "kind_of_order_is_decided_in_this_method": false}, "notes_on_the_results": {"notes": ["In 10²¹ V/m², Vzz comes out as +5.7 (asymmetry 0.62) at Pu. That isn't given as a value, since the f shell may be partly filled, and this calculation can't be relied on for which of its orbitals are filled.", "By Löwdin's projections, I1's p orbital along the axis of Vzz holds 1.75 electrons, and the two across it 1.87 each on average; I2's p orbital along the axis of Vzz holds 1.75 electrons, and the two across it 1.87 each on average. These counts move charge from anions to cations, so they compare only between sites with like neighbours, and to about 0.03 electron. In our tests an imbalance of under 0.2 electron followed the gradient poorly.", "The gradients are those of the magnetic state, whose order, uneven filling of the orbitals or slight distortion can give a site a gradient or an asymmetry that the structure's symmetry forbids. Where it makes a site's atoms differ, the largest is given. Vzz runs from +11.7 to +14.9 at I1 and from −9.4 to +11.8 at I2. An NQR line leaves out the hyperfine field of that order, which would split it.", "Where the asymmetry is near 1, Vzz's sign and axis say little.", "The remaining notes are on the crystal's structure and ground state.", "The ground state's moments on plutonium are the spins alone, without the orbital moments that spin–orbit coupling brings. The real moments on plutonium, and their order, may be quite different, or they may vanish.", "The magnetic order is undecided, since the lowest states are too close to rank with confidence. The spins lie 8.2 Å or more apart and hardly couple, so they would be paramagnetic at all but the lowest temperatures.", "The gap depends on the order: in r²SCAN+U and on the same k-points, another state, with opposed spins and no net moment, has a gap that is 0.08 eV wider.", "An order of the f orbitals shifts atoms by up to 0.03 Å, which is averaged out in the structure that is given.", "The electrons with a U may settle in several states, and this is the lowest that a search found in this cell."]}, "run_times": {"this_property": ["r²SCAN+U single point with electric field gradients (10 atoms, 108 k-points, spin-polarised): 2.3 min on 16 vCPUs (Intel Xeon).", "r²SCAN+U single point (10 atoms, 108 k-points, spin-polarised): 2.5 min on 16 vCPUs (Intel Xeon).", "Together these used 77 vCPU-minutes."]}}